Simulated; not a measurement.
{"reaction": "HfEt4 + H2O → HfEt3(OH) + C2H6", "what": "Exchange of Et in tetraethylhafnium with H2O, in the gas", "ligands": {"Et": "ethyl", "OH": "hydroxo"}, "about": "Each species is calculated as one uncharged molecule in vacuum, in its lowest form found, whatever its form in a real solid, liquid or vapour. Molecules are chosen to fill series, and some have never been made.", "series": ["Exchange of Et in MEt4 with H2O, in the gas", "Exchange of X in HfX4 with H2O, in the gas", "Exchange of Et in HfEt4 with a co-reactant, in the gas"], "method": {"program": "The DFT code, in Gaussian basis sets, with all electrons and scalar relativity (X2C).", "structures": "Shapes, conformers and spins were searched with the learned potential OrbMol-v2. The lowest few of each spin were then relaxed in PBE0-D3(BJ), which also gave the harmonic vibrations. That used x2c-TZVPPall on C and H, and the energies' basis on other atoms.", "energies": "Single points on those structures, each with a search for lower electronic states, in x2c-TZVPPall (quadruple zeta from K on) with added diffuse functions, and with no counterpoise correction. Open shells are unrestricted, and so is a singlet where that lowers it. Each species has the spin that is lowest in ωB97M-V, which is the main method. ωB97M(2) is a double hybrid.", "CCSD(T)": "On restricted Hartree–Fock orbitals, in x2c-TZVPPall, plus MP2's change on going to x2c-QZVPPall with added diffuse functions. Hf to Hg instead have cc-pwCVTZ-PP and cc-pwCVQZ-PP, with core potentials. The valence is correlated, with any shells just under it, and the rest is frozen. It isn't extrapolated to a complete basis.", "thermal_terms": "An ideal gas at 1 bar, of rigid rotors with PBE0-D3(BJ)'s unscaled harmonic vibrations. The entropy of modes under about 100 cm⁻¹ is damped by Grimme's formula. Only one conformer counts, so entropies and free energies of floppy molecules are rough. All the methods share these terms, and the spin–orbit shift.", "charges_and_bond_orders": "Intrinsic charges and spin populations come from the DFT code's own form of intrinsic atomic orbitals, and bond orders are Wiberg–Mayer indices in similar orbitals.", "spin_orbit_coupling": "Its shift is that of self-consistent two-component PBE0, in a triple-zeta basis with spin–orbit core potentials on heavy atoms. A light degenerate radical has its first-order lowering instead, and a free F, Cl or Br atom has its hydride's shift plus that lowering (an atom's from the DFT code's built-in PBE atom)."}, "check_against_measurements": "This reaction counts as unchecked, as the check had too few cases like it. On 30 measured exchange enthalpies (nearly all the mean, per ligand, of replacing all of a centre's halides, methyls or hydrides with HF or water), ωB97M-V is off by a mean of 5 kJ/mol (11%), and passes the marks that were set beforehand.", "check_of_the_search": "Of 139 random reactions that were searched again, with 2.5 times the effort and other random starts, 0 of 263 species and 2 of 32 saddles came out over 4 kJ/mol lower. The largest fall in a barrier was 41 kJ/mol (13%). The reaction enthalpies moved by a mean of 0.1 kJ/mol (0.04%). That leaves out 1 whose repeat hadn't ended.", "products_less_reactants": {"enthalpy_at_298_K_kJ_per_mol": {"ωB97M-V": -198.6, "PBE0-D3(BJ)": -189.6, "r²SCAN-D4": -197.3, "ωB97M(2)": -199.1, "CCSD(T)": -204.4}, "agreement": "The 5 values agree on its sign. They span 15 kJ/mol, or 7% of ωB97M-V's.", "its_parts_kJ_per_mol": {"ωB97M-V electronic energy": -202.7, "spin–orbit shift": 0.5, "PBE0-D3(BJ) zero-point energy": 6.5, "heating to 298 K": -2.8}, "PBE0-D3(BJ)_entropy_at_298_K_J_per_mol_K": 9, "ωB97M-V_Gibbs_energy_at_1_bar_kJ_per_mol": {"298 K": -201, "500 K": -204, "700 K": -207}, "D3(BJ)_dispersion's_part_of_PBE0's_value_kJ_per_mol": 7.2}, "barrier": {"path": "One step, in the reactant's spin, in which one molecule of the co-reactant binds to the centre, and passes a hydrogen to the leaving ligand's donor atom. No other mechanism was searched, and one may be faster. Any complex of the two reactants isn't calculated here. Where a Lewis acid meets a base such as NH3 or H2O, the barrier from their complex can be higher by 100 kJ/mol or more.", "search": "It's the lowest found in 40 tries with the learned potential OrbMol-v2, refined in PBE0-D3(BJ). Only the potential's own saddle, which lies close by, was followed downhill to both sides.", "check_against_measurements": "This kind of step is unchecked, as the check had no such case. A check on 9 measured activation energies (of β-hydride elimination from alkyls of B, Al and Ga, and of the decay of SiH4, Si2H6 and GeH4) missed its marks, as only 5 gave a saddle in PBE0. With ωB97M-V added for such saddles, 9 of the same cases give one, and ωB97M-V is off by a mean of 10 kJ/mol (6.3%), and most on Si2H6, whose saddle lies under its products. Its changes between like molecules are 83% off, and too few are clear for a verdict.", "notes": ["The saddle lies below the separate reactants, which first bind to each other."], "from_the_separate_reactants_to_the_saddle_without_tunnelling": {"enthalpy_at_298_K_kJ_per_mol": {"ωB97M-V": -21.9, "PBE0-D3(BJ)": -22.6, "r²SCAN-D4": -29.5, "ωB97M(2)": -22.0, "CCSD(T)": -22.4}, "agreement": "The 5 values agree on its sign. They span 8 kJ/mol, or 34% of ωB97M-V's.", "its_parts_kJ_per_mol": {"ωB97M-V electronic energy": -18.2, "spin–orbit shift": 0.7, "PBE0-D3(BJ) zero-point energy": 3.2, "heating to 298 K": -7.6}, "PBE0-D3(BJ)_entropy_at_298_K_J_per_mol_K": -179, "ωB97M-V_Gibbs_energy_at_1_bar_kJ_per_mol": {"298 K": 31, "500 K": 66, "700 K": 99}, "D3(BJ)_dispersion's_part_of_PBE0's_value_kJ_per_mol": -12.4}, "saddle_in_PBE0-D3(BJ)": {"imaginary_wavenumber_cm⁻¹": 837, "breaking": [{"bond": "O–H", "length_Å": 1.129, "order": 0.48}, {"bond": "Hf–C", "length_Å": 2.399, "order": 0.47}], "forming": [{"bond": "C–H", "length_Å": 1.528, "order": 0.3}, {"bond": "Hf–O", "length_Å": 2.207, "order": 0.45}], "moving_hydrogen's_intrinsic_charge_e": 0.33, "centre's_intrinsic_charge_e": 1.5, "atoms_Å": "Hf 0.000 0.000 0.000; C -1.009 1.966 1.957; C 0.383 1.331 1.959; H -1.711 1.391 2.564; H -1.007 2.992 2.334; H -1.452 2.030 0.951; H 0.727 1.228 2.995; H 1.114 1.995 1.486; C -2.741 0.711 -1.527; C -2.105 -0.309 -0.582; H -3.768 0.451 -1.799; H -2.774 1.710 -1.082; H -2.178 0.803 -2.459; H -2.713 -0.414 0.328; H -2.116 -1.306 -1.050; C 1.096 -1.416 -2.646; C 1.182 -1.503 -1.123; H 1.579 -2.260 -3.148; H 0.058 -1.398 -2.994; H 1.569 -0.506 -3.022; H 2.233 -1.475 -0.802; H 0.802 -2.481 -0.788; C 2.268 1.961 -1.244; C 0.767 1.694 -1.204; H 2.820 1.081 -1.585; H 2.658 2.212 -0.253; H 2.542 2.787 -1.908; H 0.228 2.607 -0.908; H 0.402 1.468 -2.220; O 0.453 -1.269 1.748; H 0.572 -0.183 2.030; H 1.260 -1.783 1.811"}}, "rates": {"method": "Transition-state theory for this one path, with no tunnelling or recrossing, for a free precursor molecule in 100 Pa of the co-reactant. It's capped where the step or its reverse would outrun the collisions of hard spheres 5 Å across. Where the two bind by over about 90 kJ/mol, most of the precursor can be held as their complex, and reacts more slowly than this. It's the forward rate alone, in the high-pressure limit, so a small molecule at a reactor's pressure can be far slower, and a surface far faster. The rates aren't checked against measurements, and an error of 10 kJ/mol changes one 8-fold at 300 °C. The methods share their entropies, whose error can be tenfold too, and isn't in the spread.", "200 °C": {"log10_of_the_rate_per_s": {"ωB97M-V": 3.2, "PBE0-D3(BJ)": 3.3, "r²SCAN-D4": 4.0, "ωB97M(2)": 3.2, "CCSD(T)": 3.3}, "spread_across_methods_in_powers_of_ten": 0.8, "in_ωB97M-V": {"set_by": "the saddle", "ΔH_kJ_per_mol": -22, "log10_of_the_prefactor_of_exp(−ΔH/RT)_per_s": 0.8}}, "300 °C": {"log10_of_the_rate_per_s": {"ωB97M-V": 2.9, "PBE0-D3(BJ)": 3.0, "r²SCAN-D4": 3.6, "ωB97M(2)": 2.9, "CCSD(T)": 3.0}, "spread_across_methods_in_powers_of_ten": 0.7, "in_ωB97M-V": {"set_by": "the saddle", "ΔH_kJ_per_mol": -22, "log10_of_the_prefactor_of_exp(−ΔH/RT)_per_s": 0.9}}, "400 °C": {"log10_of_the_rate_per_s": {"ωB97M-V": 2.8, "PBE0-D3(BJ)": 2.8, "r²SCAN-D4": 3.4, "ωB97M(2)": 2.8, "CCSD(T)": 2.8}, "spread_across_methods_in_powers_of_ten": 0.6, "in_ωB97M-V": {"set_by": "the saddle", "ΔH_kJ_per_mol": -21, "log10_of_the_prefactor_of_exp(−ΔH/RT)_per_s": 1.1}}}, "species": [{"species": "HfEt4", "name": "tetraethylhafnium", "formula": "C8H20Hf", "spin": "singlet", "starts_relaxed": {"by the learned potential": 32, "by DFT, until clearly higher": 3}, "in_PBE0-D3(BJ)": {"bonds_to_the_centre": [{"ligand": "Et", "count": 4, "distances_Å": {"Hf–C": 2.208}, "bond_order": 0.85, "relaxed_force_constant_N_per_m": 187, "ligand's_intrinsic_charge_e": -0.38}], "angles_degrees": {"C–Hf–C": [108, 109, 110, 111]}, "centre's_charge_e": {"intrinsic": 1.51, "Bader": 2.26}, "dipole_moment_D": 0.0, "highest_filled_level_eV": -6.73, "orbital_gap_eV": 6.16, "zero_point_energy_kJ_per_mol": 661.3, "entropy_at_298_K_J_per_mol_K": 564, "strongest_harmonic_infrared_bands_[cm⁻¹,km/mol]": [[431, 72], [906, 58], [3020, 193], [3076, 138], [3092, 130]], "atoms_Å": "Hf 0.000 0.000 0.000; C -2.874 0.414 1.051; C -2.025 0.868 -0.140; H -3.021 -0.670 1.054; H -2.407 0.672 2.007; H -3.870 0.867 1.061; H -1.942 1.964 -0.147; H -2.515 0.599 -1.084; C 0.539 2.302 2.158; C 1.074 0.955 1.670; H 1.118 2.711 2.992; H 0.557 3.054 1.364; H -0.497 2.229 2.498; H 1.079 0.227 2.497; H 2.128 1.055 1.370; C 1.963 -0.850 -2.378; C 1.110 0.316 -1.877; H 1.363 -1.747 -2.556; H 2.480 -0.624 -3.317; H 2.734 -1.127 -1.653; H 1.736 1.210 -1.743; H 0.366 0.597 -2.639; C -1.176 -2.774 -0.673; C -0.211 -2.169 0.351; H -1.271 -3.860 -0.579; H -2.184 -2.360 -0.575; H -0.853 -2.580 -1.702; H 0.777 -2.643 0.264; H -0.555 -2.380 1.372"}}, {"species": "H2O", "name": "water", "formula": "H2O", "smiles": "O", "spin": "singlet"}, {"species": "HfEt3(OH)", "name": "triethyl(hydroxo)hafnium", "formula": "C6H16HfO", "spin": "singlet", "starts_relaxed": {"by the learned potential": 32, "by DFT, until clearly higher": 3}, "in_PBE0-D3(BJ)": {"bonds_to_the_centre": [{"ligand": "Et", "count": 3, "distances_Å": {"Hf–C": 2.214}, "bond_order": 0.82, "relaxed_force_constant_N_per_m": 185, "ligand's_intrinsic_charge_e": -0.41}, {"ligand": "OH", "count": 1, "distances_Å": {"Hf–O": 1.901}, "bond_order": 1.12, "relaxed_force_constant_N_per_m": 419, "ligand's_intrinsic_charge_e": -0.34}], "angles_degrees": {"C–Hf–C": [107, 108], "C–Hf–O": [111, 112]}, "centre's_charge_e": {"intrinsic": 1.54, "Bader": 2.38}, "dipole_moment_D": 1.21, "highest_filled_level_eV": -6.65, "orbital_gap_eV": 6.27, "zero_point_energy_kJ_per_mol": 528.4, "entropy_at_298_K_J_per_mol_K": 534, "strongest_harmonic_infrared_bands_[cm⁻¹,km/mol]": [[145, 102], [701, 141], [3019, 122], [3074, 120], [4041, 252]], "atoms_Å": "Hf 0.000 0.000 0.000; C -0.050 1.513 2.766; C -0.623 0.254 2.110; H -0.291 1.581 3.832; H 1.042 1.553 2.692; H -0.431 2.424 2.297; H -0.266 -0.640 2.645; H -1.715 0.234 2.214; C -0.926 2.883 -0.920; C 0.330 2.011 -0.862; H -0.719 3.907 -1.247; H -1.414 2.961 0.057; H -1.665 2.470 -1.611; H 1.091 2.490 -0.227; H 0.787 1.937 -1.858; C 2.901 -0.402 1.020; C 1.951 -1.043 0.002; H 2.544 -0.533 2.045; H 3.910 -0.825 0.980; H 3.012 0.675 0.858; H 1.849 -2.117 0.198; H 2.377 -0.967 -1.009; O -1.296 -0.961 -1.006; H -1.966 -1.422 -1.495"}}, {"species": "C2H6", "name": "ethane", "formula": "C2H6", "smiles": "CC", "spin": "singlet"}], "run_times": ["search over shapes, conformers and spins, with the learned potential OrbMol-v2, 4 runs (3 to 29 atoms): 12 to 189 s each on 4 vCPUs (AMD EPYC, Intel Xeon).", "PBE0-D3(BJ) relaxations and vibrations, in the DFT code (29 atoms): 539 s on 16 vCPUs (AMD EPYC).", "single points in four functionals, with PBE0's charges and bond orders, in the DFT code, 2 runs (29 to 32 atoms): 156 to 164 s each on 16 vCPUs (AMD EPYC).", "PBE0-D3(BJ) relaxations and vibrations, in the DFT code, 2 runs (3 to 8 atoms): 7 to 12 s each on 4 vCPUs (AMD EPYC).", "single points in four functionals, with PBE0's charges and bond orders, in the DFT code, 2 runs (3 to 8 atoms): 13 to 19 s each on 4 vCPUs (AMD EPYC).", "PBE0-D3(BJ) relaxations and vibrations, in the DFT code (24 atoms): 926 s on 8 vCPUs (AMD EPYC).", "single points in four functionals, with PBE0's charges and bond orders, in the DFT code (24 atoms): 235 s on 8 vCPUs (AMD EPYC).", "PBE0 single points without and with spin–orbit coupling, in the DFT code, 2 runs (24 to 29 atoms): 18 to 25 s each on 8 vCPUs (AMD EPYC).", "CCSD(T) in a triple-zeta basis, and MP2 in a quadruple-zeta one, in the DFT code (29 atoms): 41 s on one H200.", "PBE0 single points without and with spin–orbit coupling, in the DFT code, 2 runs (3 to 8 atoms): 3 to 5 s each on 4 vCPUs (AMD EPYC).", "CCSD(T) in a triple-zeta basis, and MP2 in a quadruple-zeta one, in the DFT code, 2 runs (3 to 8 atoms): 3 to 8 s each on 4 vCPUs (AMD EPYC).", "CCSD(T) in a triple-zeta basis, and MP2 in a quadruple-zeta one, in the DFT code (24 atoms): 677 s on 32 vCPUs (AMD EPYC).", "search for the saddle point, with the learned potential OrbMol-v2 (32 atoms): 1,147 s on 4 vCPUs (AMD EPYC).", "PBE0-D3(BJ) saddle search and vibrations, in the DFT code (32 atoms): 228 s on 16 vCPUs (AMD EPYC).", "PBE0 single points without and with spin–orbit coupling, in the DFT code (32 atoms): 23 s on 16 vCPUs (AMD EPYC).", "CCSD(T) in a triple-zeta basis, and MP2 in a quadruple-zeta one, in the DFT code (32 atoms): 65 s on one H100."]}